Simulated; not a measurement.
{"formula": "Ca3Ag2Zn", "space_group": "P4/mmm", "property": "surface energy and work function", "of": {"face": "(1 0 0)", "termination": "half a plane of Ag2Zn, with 3 Ca at 1.84 Å beneath it as cut"}, "method": {"name": "r²SCAN on a slab", "program": "dft", "known_error": "In our r²SCAN tests, work functions were 0.2 eV too low on average and up to 0.7 (37 faces of 16 crystals), and five elements' mean surface energies within 21% of measurement; compounds' are untested."}, "notes": ["The surface stress is rough: in our test on one face of a metal, it went from 0.8 to 1.9 N/m with the mesh and the thickness.", "The cut leaves half of one plane on each side, and a face that ends in a whole plane can have very different values.", "The cut breaks 19.7 Ca–Ag (3.19 Å), 9.9 Ca–Zn (3.16 Å), 7.4 Ag–Ag (3.67 to 3.71 Å) and 7.4 Ca–Ca (3.67 Å) bonds per nm², for the two new faces together.", "The slab is bare and stoichiometric. A learned potential (PET-OMat) chose its cut and starting positions, from which r²SCAN relaxed it. A reconstruction may have been missed, and no other thickness was tried."], "structure": {"cell": {"a": 3.669, "c": 11.05}, "sites": [["Ca", "1a", 0, 0, 0], ["Ca", "2g", 0, 0, 0.3366], ["Ag", "2h", 0.5, 0.5, 0.1681], ["Zn", "1d", 0.5, 0.5, 0.5]], "relaxed_in": "r²SCAN", "starting_structure": "a calculated one from the Alexandria database", "slab": {"atoms": 48, "thickness_A": 14.7, "surface_cell": {"a": 3.67, "b": 22.1, "gamma": 90.0}}}, "values": {"surface_energy_J_per_m2": 0.82, "work_function_eV": 3.34, "tensile_surface_stress_averaged_over_directions_N_per_m": 0.2, "outer_atoms_move_out_from_slab_middle_A": {"Ag": -0.22, "Zn": -0.34}}, "ground_state": {"method": "r²SCAN", "program": "dft", "energy_above_hull_meV_per_atom": 37, "magnetic_order": "none"}, "notes_on_the_results": {"notes": ["Another cut of this face gives 0.85 J/m², as the mean of its two sides."]}, "run_times": {"this_property": ["The learned potential PET-OMat, first guess at the structure, which DFT may not use (6 atoms): 11 s on 4 vCPUs (AMD EPYC).", "The learned potential PET-OMat, screening and relaxations of candidate slabs, 3 runs (at most 112 atoms): from 18 s (1 face) to 3.7 min (14 faces) on 16 vCPUs, summing to 5.0 min.", "r²SCAN relaxation in a fixed cell, 3 runs (cell with vacuum): from 29 s (30 atoms, 30 k-points, 4 steps) to 2.4 min (48 atoms, 20 k-points, 5 steps) on 16 vCPUs, summing to 4.3 min.", "r²SCAN relaxation in a fixed cell, 2 runs (6 atoms, 100 k-points, cell with vacuum, 3 steps): 29 to 30 s each on 4 vCPUs (AMD EPYC).", "r²SCAN single point, 4 runs: from 15 s (12 atoms, 810 k-points) to 1.9 min (30 atoms, 60 k-points, cell with vacuum) on 16 vCPUs, summing to 4.2 min.", "r²SCAN single point, 5 runs (6 atoms): from 27 s (225 k-points, cell with vacuum) to 1.7 min (1,500 k-points) on 4 vCPUs, summing to 4.2 min.", "Together these used 4.0 vCPU-hours.", "These runs were for 5 cuts of its faces together."]}}